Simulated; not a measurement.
{"formula": "Li2PuSe3", "space_group": "C2/m", "property": "relaxed structure and formation energy", "method": {"name": "r²SCAN", "program": "dft", "known_error": "On compounds of Pa to Cm in our tests, with or without rVV10, it missed over 50 measured formation enthalpies by 0.07 to 0.08 eV per atom and 147 volumes by 2.2% on average."}, "notes": ["A learned potential took the relaxation's first steps, and DFT finished it. No distortion of lower symmetry was looked for, except any that an order of spins or orbitals brings, so the crystal may be unstable against one.", "The values with spin–orbit coupling rest on a further run, with no atom moved and the spins started along c. All the others leave it out. With Pa to Cm we haven't tested the coupling's effect on the formation energy against measurement, and it can differ much between functionals and between programs.", "The hull is built from a list of measured and predicted phases of these elements, in the same method. Most of those were relaxed by a learned potential and then loosely by DFT, which in a few left the potential's cell as it was.", "In our tests the cohesive energies of Th to Cm missed by up to 1 eV per atom.", "The density takes Pu's mass number as 244.", "A label such as Li1 counts that element's sites, in the structure's order.", "Our list of phases has no other structure of this formula, so none was compared.", "A partly filled 5f shell has several states in r²SCAN, and a calculation can end in one that is up to 0.1 eV per atom above the lowest, with another gap and another ranking of the magnetic orders.", "The moments on plutonium are the spins alone, without the orbital moment, which opposes the spin and is usually as large or larger. The real moments on plutonium, and their order, may be quite different, or they may vanish. With five 5f electrons plutonium's real moment is about 1 μB at most, and with six it is zero, so a larger spin here doesn't mean a larger real moment.", "Plutonium has no stable isotope, so this crystal is radioactive.", "r²SCAN can choose the wrong magnetic order, or give one to a crystal that really has none."], "caution": "Some of these results are doubtful; see the notes after them.", "structure": {"cell": {"a": 6.971, "b": 12.252, "c": 6.809, "beta": 110.22}, "sites": [["Li", "2a", 0, 0, 0], ["Li", "2d", 0, 0.5, 0.5], ["Li", "4g", 0, 0.3309, 0], ["Pu", "4h", 0, 0.166, 0.5], ["Se", "4i", 0.2424, 0, 0.7531], ["Se", "8j", 0.2488, 0.17, 0.2519]], "relaxed_in": "r²SCAN", "before_relaxation": {"source": "a calculated one from the Open Quantum Materials Database", "left_out_as_compressed": true, "compared_with": "the relaxed cell, which is over 3% larger"}}, "values": {"formation_energy_eV_per_atom": -1.527, "energy_above_hull_meV_per_atom": 18, "cohesive_energy_eV_per_atom": 3.86, "band_gap_eV": 0.46, "gap_is_direct": false, "least_direct_gap_eV": 0.51, "density_g_per_cm3": 6.02, "volume_Å3_per_atom": 22.74, "magnetic_order": "antiferromagnetic", "kind_of_order_is_decided_in_this_method": false, "net_moment_μB_per_formula_unit": 0.0, "formation_energy_with_spin_orbit_eV_per_atom": -1.54, "band_gap_with_spin_orbit_eV": 0.38, "dimensions_of_bonding": 3, "is_polar": false, "nearest_neighbours_Å": {"Li–Se": 2.76, "Pu–Se": 2.81}, "neighbours": {"Li1": "6 Se (2 at 2.76 and 4 at 2.87 Å) [LiSe₆ octahedron, angles 87 to 93°]", "Li2": "6 Se (4 at 2.87 and 2 at 2.89 Å) [LiSe₆ octahedron, angles 87 to 93°]", "Li3": "6 Se (2 at 2.79, 2 at 2.84 and 2 at 2.87 Å) [LiSe₆ octahedron]", "Pu": "6 Se (4 at 2.81 and 2 at 2.82 Å) [PuSe₆ octahedron]", "Se1": "4 Li (1 at 2.76, 2 at 2.87 and 1 at 2.89 Å) and 2 Pu at 2.82 Å", "Se2": "4 Li (1 at 2.79, 1 at 2.84 and 2 at 2.87 Å) and 2 Pu at 2.81 Å"}, "shortest_distances_of_other_pairs_Å": {"Li–Li": 3.94, "Li–Pu": 3.94}, "lowest_mixture_of_other_formulas": [{"formula": "Li2Se", "space_group": "Fm-3m", "share_of_atoms": 0.5, "formation_energy_eV_per_atom": -1.429, "structure_is_from": "the Materials Project"}, {"formula": "PuSe2", "space_group": "P2_1/c", "share_of_atoms": 0.5, "formation_energy_eV_per_atom": -1.661, "structure_is_by_analogy": true}], "energy_above_that_mixture_meV_per_atom": 18}, "notes_on_the_results": {"notes": ["Through their 6 Se, Li1 and Li3 each share edges with 8 Li and 4 Pu, and corners with 2 Li (Li–Se–Li 178 to 179°) and 4 Pu. Through its 6 Se, Li2 shares edges with 6 Li and 6 Pu, and corners with 6 Li (Li–Se–Li 178 to 179°). Through its 6 Se, Pu shares edges with 9 Li and 3 Pu, and corners with 6 Li.", "The formation energy is relative to bcc Li, distorted δ-Pu (not its usual form, antiferromagnetic in r²SCAN, unlike the real metal) and trigonal Se.", "The magnetic order is undecided, since the lowest states are too close to rank with confidence.", "The gap depends on the order: in r²SCAN and on the same k-points, another state, with a net moment of 4.0 μB per formula unit, has a gap that is 0.17 eV narrower.", "Its gap is called direct or indirect in the zone of the magnetic cell, which is twice as large as the crystal's primitive cell and folds its bands. r²SCAN puts the filled 5f levels of plutonium too high and the empty ones too low, so the real gap may be much wider than r²SCAN's.", "Spin–orbit coupling changes the gap by at most a third, and on average narrows the direct gaps by under a third of the least one, so the bands are taken not to be inverted by it. Its band edges weren't searched for again with spin–orbit coupling, so its gap with that may be too wide."]}, "run_times": {"relaxation_and_ground_state": ["The learned potential PET-OMat, first guess at the structure, which DFT may not use (12 atoms): 9 s on 4 vCPUs (AMD EPYC).", "r²SCAN single point, 6 runs (12 atoms, spin-polarised): from 99 s (36 k-points) to 2.6 min (40 k-points, light settings) on 4 vCPUs (Intel Xeon), summing to 13 min.", "r²SCAN single point, 15 runs (spin-polarised): from 13 s (24 atoms, 20 k-points, light settings) to 6.5 min (24 atoms, 96 k-points) on 16 vCPUs, summing to 31 min.", "r²SCAN single point (48 atoms, 16 k-points, spin-polarised, light settings): 22 min on 32 vCPUs (Intel Xeon).", "r²SCAN relaxation, 3 runs (spin-polarised): from 2.2 min (12 atoms, 80 k-points, 7 steps) to 16 min (24 atoms, 40 k-points, 6 steps) on 16 vCPUs (Intel Xeon), summing to 31 min.", "r²SCAN single point with band energies, 3 runs (24 atoms, spin-polarised): from 80 s (24 k-points, bands at 11 k-points) to 5.3 min (96 k-points, bands at 108 k-points) on 16 vCPUs (Intel Xeon), summing to 8.8 min.", "r²SCAN+SOC single point with band energies (24 atoms, 24 k-points, bands at 11 k-points): 12 min on 16 vCPUs (Intel Xeon).", "Together these used 35 vCPU-hours."]}}